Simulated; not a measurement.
{"formula": "LiAuIn2Te4", "space_group": "I-42m", "property": "electric field gradients and quadrupole couplings", "method": {"name": "r²SCAN+rVV10", "program": "dft", "known_error": "These runs use's own PAW data, which differ from the ground state's."}, "notes": ["The gradients are for atoms at rest. Vzz is the tensor's principal value of largest size. A coupling is the size of eQVzz/h, for the isotope's tabulated quadrupole moment Q (Stone, IAEA, INDC(NDS)-0833, 2021).", "Spin–orbit coupling is left out, which can move the gradients at and beside Au, In and Te. In our tests it moved some heavy elements' by next to nothing, and Bi's in Bi₂Se₃ by over half.", "The remaining notes are on the crystal's structure and ground state.", "Without spin–orbit coupling, a narrow gap in r²SCAN+rVV10 of a compound of Sb, Te, Hg or Tl can be too wide as well as too narrow.", "With spin–orbit coupling a gap in r²SCAN+rVV10 is usually too narrow, so it needn't be nearer the real one than the gap without."], "values": {"sites": {"Li": {"Vzz_1e21_V_per_m2": -0.025, "asymmetry": 0.0, "isotope": "7Li", "quadrupole_coupling_size_MHz": 0.024, "highest_NQR_line_MHz": 0.012}, "Au": {"Vzz_1e21_V_per_m2": -2.51, "asymmetry": 0.0, "Vzz_axis": "along c", "isotope": "197Au", "quadrupole_coupling_size_MHz": 33.2, "highest_NQR_line_MHz": 16.6}, "In": {"Vzz_1e21_V_per_m2": 0.0}, "Te": {"Vzz_1e21_V_per_m2": -32.7, "asymmetry": 0.44}}}, "structure": {"cell": {"a": 6.331, "c": 12.949}, "sites": [["Li", "2a", 0, 0, 0], ["Au", "2b", 0, 0, 0.5], ["In", "4d", 0, 0.5, 0.25], ["Te", "8i", 0.2476, 0.2476, 0.1186]], "relaxed_in": "r²SCAN+rVV10", "starting_structure": "a calculated one from the Alexandria database"}, "ground_state": {"method": "r²SCAN+rVV10", "program": "dft", "energy_above_hull_meV_per_atom": 33, "magnetic_order": "none"}, "notes_on_the_results": {"notes": ["By Löwdin's projections in the DFT code, Au's d orbitals hold 9.81 electrons, and dxy + dx²−y² − (dxz + dyz)/2 − dz² is −0.02, with z along the axis of Vzz. These counts move charge from anions to cations, so they compare only between sites with like neighbours, and to about 0.03 electron. A positive imbalance makes Vzz more positive, but uneven p orbitals, which aren't counted, often outweigh it.", "At In, Vzz is under 0.005 in size, and is counted as zero.", "The gradient at Au is less sure than the known error says. Those of linear gold(I) were 11 to 38% too small, and those of square-planar gold(III) up to 1.9 mm/s off, most of all where the measured one is near zero."]}, "run_times": {"this_property": ["r²SCAN+rVV10 single point with electric field gradients (8 atoms, 147 k-points): 36 s on 4 vCPUs (Intel Xeon).", "r²SCAN+rVV10 single point (8 atoms, 147 k-points): 27 s on 4 vCPUs (Intel Xeon).", "Together these used 4.2 vCPU-minutes."]}}